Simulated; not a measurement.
{"formula": "K2UBr2Cl4", "space_group": "C2/m", "property": "effective masses", "method": {"name": "r²SCAN+U without spin–orbit coupling or phonons, as the bare bands' conductivity masses, averaged over each edge's carriers at 300 K", "program": "The DFT code and BoltzTraP2 26.3.1"}, "notes": ["A carrier's mass is the harmonic mean over directions.", "The distance to the next band is the least at one k-point, among the states within 0.1 eV of the edge.", "A density-of-states mass is that of one band with both spins which would hold as many carriers.", "The moments are held in their order, which a real crystal may have lost at 300 K. Another order, even of nearly the same energy, can halve or double a heavy mass.", "Values are capped at 50 mₑ. A heavier mass is only rough, and the interpolation's noise can make it far too light.", "These masses can depend strongly on the U, and with the same U two codes differed by a quarter in one of our tests. Real carriers in such a crystal may hop as small polarons, which are left out.", "In reality an actinide's 5f bands are much changed by spin–orbit coupling and by correlation, which are left out, so the figures for any edge that is made of them are only a rough guide.", "Coordinates of k are in the reciprocal axes of the conventional cell.", "The remaining notes are on the crystal's structure and ground state.", "The ground state's moments on uranium are the spins alone, without the orbital moments that spin–orbit coupling brings. The real moments on uranium, and their order, may be quite different, or they may vanish.", "In our tests on UO₂, CeO₂ and CeF₃, the gap in r²SCAN+U was about 1 to 3 eV too narrow (against the measured gaps in Chen and Kaltsoyannis, J. Phys. Chem. C 126, 11426, 2022; Lukens et al., Chemical Science, 2023; and Itoh et al., Journal of Luminescence, 2009).", "With spin–orbit coupling a gap in r²SCAN+U is usually too narrow, so it needn't be nearer the real one than the gap without.", "r²SCAN+U can choose the wrong magnetic order, or give one to a crystal that really has none."], "caution": "Some of these results are doubtful; see the notes after them.", "structure": {"cell": {"a": 13.25, "b": 7.296, "c": 7.614, "beta": 124.4}, "sites": [["K", "4i", 0.2443, 0, 0.7761], ["U", "2a", 0, 0, 0], ["Br", "4i", 0.2472, 0, 0.3471], ["Cl", "8j", 0.0558, 0.2495, 0.8208]], "relaxed_in": "r²SCAN+U (U = 1 eV on uranium)", "starting_structure": "a calculated one, made by putting other elements into a structure from the Materials Project or the Crystallography Open Database and relaxing it with the learned potential PET-OMat"}, "values": {"electron_mass_mₑ": "over 50", "electron_masses_by_direction_mₑ": {"along b": "over 50", "at 12° from c": "over 50", "at 12° from the normal to the bc plane": "over 50"}, "electron_density_of_states_mass_mₑ": 16, "effective_density_of_conduction_states_at_300_K_per_cm3": 1.6e+21, "conduction_bottom_at": "near k = (0, 0.58, 0)", "distance_to_the_next_conduction_band_of_its_spin_eV": 0.37, "distance_to_the_conduction_bottom_of_the_other_spin_eV": 0.99, "hole_mass_mₑ": 23, "hole_masses_by_direction_mₑ": {"at 18° from the normal to the bc plane": 18, "along b": 19, "at 18° from c": "over 50"}, "hole_density_of_states_mass_mₑ": 7.4, "effective_density_of_valence_states_at_300_K_per_cm3": 5e+20, "valence_top_at": "Γ", "distance_to_the_next_valence_band_of_its_spin_eV": 0.0, "distance_to_the_valence_top_of_the_other_spin_eV": 1.12}, "ground_state": {"method": "r²SCAN+U", "program": "dft", "energy_above_hull_meV_per_atom": 12, "magnetic_order": "ferromagnetic", "kind_of_order_is_decided_in_this_method": false}, "notes_on_the_results": {"notes": ["Electrons, whose edge lies at a point near k = (0, 0.58, 0): 59 mₑ along b, 100 at 12° from c and 340 at 12° from the normal to the bc plane, with a harmonic mean of 100. Their density-of-states mass, that of one band with both spins which would hold as many carriers as all their valleys do, is 15.7 mₑ. At the edge's own wavevector, the next band of its spin lies 0.45 eV higher. Among the states within 0.1 eV of the edge, that vertical distance falls to about 0.37 eV. The other spin's edge lies about 0.99 eV higher.", "Holes, whose edge lies at Γ: 17.9 mₑ at 18° from the normal to the bc plane, 18.8 along b and 51 at 18° from c, with a harmonic mean of 23.3. Their density-of-states mass, that of one band with both spins which would hold as many carriers as all their valleys do, is 7.39 mₑ. At the edge's own wavevector, the next band of its spin lies 0.09 eV lower. Among the states within 0.1 eV of the edge, that vertical distance falls to zero. The other spin's edge lies about 1.12 eV lower.", "HSE06 puts the conduction bottom at zone-boundary point k = (1, 0, −0.5), so the electrons' masses may differ from these.", "HSE06 puts the valence top at zone-boundary point k = (0.5, 0.5, 0), so the holes' masses may differ from these.", "The gap of these bands, 1.73 eV, is well under HSE06's, 3.16, so their edges may be other states than the real ones, or have other shapes.", "The remaining notes are on the crystal's structure and ground state.", "The magnetic order is undecided, since the lowest states are too close to rank with confidence. The spins lie 7.3 Å or more apart and hardly couple, so they would be paramagnetic at all but the lowest temperatures."], "on_the_method": {"known_error": "We have no test on magnets or on bands as narrow as its electrons' and holes', whose masses depend strongly on the functional and the U, and whose real carriers often hop as small polarons."}}, "run_times": {"this_property": ["r²SCAN+U single point with band energies, 5 runs (9 atoms, 128 k-points, spin-polarised): from 32 s (bands at 1 k-point) to 97 s (bands at 320 k-points) on 16 vCPUs, summing to 4.3 min.", "BoltzTraP2, band interpolation and Boltzmann transport (9 atoms, 5 bands, 114 irreducible k-points): 5 s on 4 vCPUs (AMD EPYC).", "Together these used 69 vCPU-minutes."]}}